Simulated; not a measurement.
{"material": "amorphous In₆₃Sn₃₂Mg₅ oxide", "family": "amorphous oxide semiconductors", "design": {"base": "In", "second": "Sn", "second_percent": 32, "third": "Mg", "third_percent": 5, "fourth": null, "fourth_percent": 0}, "nominal_atomic_percent": {"In": 23.91, "Mg": 1.9, "O": 62.05, "Sn": 12.14}, "method": "One cell of this glass, which learned potentials quenched from the melt and DFT then relaxed. One cell's values scatter about the glass's. Springs kept the hot anions from pairing. So fast a quench leaves more disorder than a real glass has, and the composition may really crystallise or unmix. VASP then calculated the cells in r²SCAN+rVV10 at one k-point, without spin. A cell counts as relaxed if no force is over 0.15 eV/Å. A learned potential proposes how the ions follow a strain or a field, and directions in which it slides are pinned. That can leave one cell's modulus a fifth too high. The moduli are Voigt's averages, an upper bound. Neighbours are counted within 1.32 times the cation's usual distance to its three nearest anions, and their means are over the cations. The mean bond length averages each kind of bond's median. The formation energy is from the elements' crystals and molecules, whose runs had their own cutoff and k-meshes, with no correction. The electrons' responses are plain r²SCAN's. ε∞ is from our DFT code, by perturbation theory on a 3×3×3 mesh, with the cells as VASP had relaxed them. The ions' part of κ is VASP's, with Born charges from a finite field at one k-point. The spectrum is VASP's, of independent electrons on a 3×3×3 mesh, with the empty bands raised by HSE06's shift. Tauc's line is fitted where α is 30,000 to 200,000 per cm, and no gap is given where it ends well below the cells' lowest transitions. The index is at 633 nm, from our DFT code's ε∞, with that spectrum's dispersion.", "check_against_measurements": {"summary": "Against measurements on dense films and bulk glasses of oxides and oxynitrides, this method's mean error, and its root-mean-square error in a change, were: density 1% low and 5% (45 cases); Young's modulus 18% low and 21% (29 cases); index 1% high and 3% (34 cases); dielectric constant κ 3% low and 37% (76 cases); Tauc gap 13% low and 23% (31 cases, and 1 with no value). Over amorphous materials of all sorts, they were 1% high and 2% for 50 bond lengths, and 1% high and 13% for 53 coordination numbers. No formation energy or thermal conductivity was compared. Those cases had ε∞ from VASP's finite field at one k-point, so the index and κ with our DFT code's ε∞ haven't been compared with measurements.", "properties": {"density": {"bar": "met", "least_change_taken_as_resolved": "12%"}, "Young's modulus": {"bar": "missed, with an error in a change of 21% (23% among films), against a bar of 11% and 64% for predicting no change", "least_change_taken_as_resolved": "26%"}, "refractive index": {"bar": "missed, with an error in a change of 4.1% among films, against a bar of 3.5% and 19% for predicting no change", "least_change_taken_as_resolved": "7%"}, "dielectric constant κ": {"bar": "missed, with an error in a change of 37% (45% among films), against a bar of 15% and 90% for predicting no change", "least_change_taken_as_resolved": "57%"}, "mean bond length": {"bar": "missed, with an error in a change of 2.7% among films, against a bar of 2% and 22% for predicting no change", "least_change_taken_as_resolved": "4%"}, "mean coordination number": {"bar": "missed, with an error in a change of 13% (15% among films), against a bar of 10% and 69% for predicting no change", "least_change_taken_as_resolved": "17%"}}}, "atoms_in_the_cell": {"In": 24, "Mg": 2, "O": 62, "Sn": 12}, "density_g_per_cm3": 6.67, "youngs_modulus_gpa": 103.407, "mean_coordination": 5.711, "mean_bond_length_angstrom": 2.133, "formation_energy_ev_per_atom": -1.814, "static_dielectric_constant": 17.225, "refractive_index": 2.154, "bulk_modulus_gpa": 102.436, "shear_modulus_gpa": 38.824, "electronic_dielectric_constant": 4.37, "hse06_gap_between_levels_at_gamma_ev": 2.299, "failures": [], "structure_from_the_learned_potential": {"cubic_cell_side_angstrom": 10.914, "positions_angstrom": {"In": [[9.992, 7.154, 3.008], [1.693, 7.044, 8.363], [9.328, 10.817, 4.548], [4.276, 7.969, 3.221], [7.451, 2.815, 0.216], [4.423, 6.44, 6.728], [9.024, 0.284, 7.785], [2.203, 5.251, 2.963], [10.441, 4.215, 1.185], [1.222, 0.691, 7.013], [9.52, 8.557, 10.507], [4.615, 7.232, 10.205], [9.817, 8.287, 6.479], [4.69, 4.088, 0.772], [10.087, 1.356, 10.653], [0.772, 2.471, 4.077], [4.077, 1.826, 9.18], [4.422, 9.828, 7.371], [0.227, 5.333, 5.512], [1.719, 10.295, 9.821], [1.688, 8.391, 5.156], [3.2, 3.429, 6.306], [7.131, 7.541, 8.513], [1.738, 4.12, 9.234]], "Mg": [[6.353, 4.198, 8.55], [2.012, 2.173, 0.918]], "O": [[4.037, 4.32, 2.756], [10.437, 4.037, 7.139], [0.664, 7.057, 6.584], [4.998, 2.99, 7.473], [0.873, 6.646, 3.949], [8.234, 9.981, 0.591], [1.194, 3.385, 2.282], [10.862, 0.454, 8.834], [2.717, 6.376, 10.11], [5.785, 8.146, 1.716], [3.085, 1.089, 2.553], [0.268, 5.615, 9.299], [0.793, 5.855, 1.356], [2.255, 2.5, 7.98], [10.864, 8.427, 1.352], [3.525, 8.008, 7.84], [6.262, 3.199, 1.911], [0.457, 3.001, 10.54], [7.998, 7.183, 10.576], [9.185, 6.679, 5.1], [3.15, 8.97, 0.069], [5.596, 6.039, 8.579], [2.203, 1.519, 5.334], [5.331, 0.093, 5.827], [8.139, 8.09, 2.674], [8.121, 4.26, 9.601], [8.334, 9.502, 8.899], [4.65, 2.396, 4.79], [6.713, 5.735, 3.431], [3.114, 0.771, 10.785], [1.898, 4.205, 4.877], [8.546, 9.884, 6.219], [2.378, 9.363, 2.604], [5.729, 5.831, 0.453], [5.722, 8.822, 9.397], [3.15, 9.828, 5.45], [3.104, 3.393, 10.625], [10.757, 0.795, 3.269], [9.023, 5.639, 1.848], [6.401, 7.536, 6.421], [7.841, 1.947, 7.233], [3.473, 7.112, 4.884], [0.548, 9.645, 6.588], [2.843, 10.902, 8.207], [3.198, 6.818, 1.884], [7.897, 4.759, 6.873], [9.194, 2.538, 1.215], [4.89, 10.062, 3.135], [5.62, 0.4, 8.541], [10.149, 1.382, 5.993], [7.636, 0.171, 3.48], [5.774, 10.862, 0.781], [0.672, 0.186, 0.654], [5.694, 3.026, 10.071], [8.145, 1.182, 9.81], [10.643, 9.11, 3.998], [5.457, 4.974, 5.522], [2.773, 5.214, 7.497], [10.044, 3.822, 4.431], [9.1, 7.071, 8.046], [0.694, 8.409, 9.791], [7.222, 2.881, 4.864]], "Sn": [[3.796, 0.486, 4.392], [5.735, 3.88, 3.726], [0.56, 10.096, 2.396], [6.097, 1.836, 6.258], [7.259, 6.605, 1.517], [8.968, 3.117, 5.97], [3.828, 10.512, 1.356], [6.839, 10.486, 9.984], [1.736, 7.451, 0.641], [9.429, 5.15, 8.479], [7.257, 6.075, 5.384], [6.989, 9.772, 2.224]]}}, "structure_relaxed_by_dft": {"cubic_cell_side_angstrom": 10.913, "positions_angstrom": {"In": [[9.967, 7.175, 3.047], [1.708, 7.038, 8.357], [9.313, 10.849, 4.539], [4.288, 7.948, 3.202], [7.441, 2.804, 0.218], [4.419, 6.442, 6.746], [9.025, 0.292, 7.798], [2.2, 5.253, 2.957], [10.435, 4.198, 1.198], [1.234, 0.693, 7.006], [9.521, 8.546, 10.487], [4.669, 7.253, 10.39], [9.811, 8.307, 6.471], [4.67, 4.043, 0.783], [10.08, 1.328, 10.67], [0.774, 2.467, 4.092], [4.069, 1.816, 9.17], [4.433, 9.83, 7.358], [0.255, 5.342, 5.526], [1.72, 10.286, 9.817], [1.73, 8.389, 5.183], [3.215, 3.439, 6.292], [7.106, 7.545, 8.512], [1.71, 4.094, 9.215]], "Mg": [[6.327, 4.218, 8.583], [2.006, 2.176, 0.91]], "O": [[4.042, 4.346, 2.763], [10.436, 4.049, 7.164], [0.653, 7.066, 6.589], [5.002, 2.99, 7.477], [0.88, 6.656, 3.942], [8.236, 9.964, 0.58], [1.194, 3.367, 2.287], [10.866, 0.44, 8.842], [2.766, 6.417, 10.092], [5.758, 8.123, 1.612], [3.154, 1.118, 2.543], [0.277, 5.625, 9.311], [0.815, 5.811, 1.323], [2.249, 2.493, 7.952], [10.865, 8.4, 1.361], [3.448, 8.044, 7.703], [6.259, 3.166, 1.927], [0.44, 2.986, 10.538], [8.0, 7.167, 10.58], [9.167, 6.692, 5.109], [3.121, 8.986, 0.103], [5.57, 6.061, 8.611], [2.221, 1.507, 5.319], [5.358, 0.102, 5.815], [8.088, 8.093, 2.693], [8.12, 4.253, 9.611], [8.315, 9.488, 8.884], [4.66, 2.403, 4.783], [6.699, 5.744, 3.433], [3.105, 0.778, 10.784], [1.904, 4.203, 4.874], [8.544, 9.916, 6.218], [2.392, 9.414, 2.671], [5.774, 5.749, 0.473], [5.684, 8.82, 9.41], [3.177, 9.841, 5.443], [3.087, 3.391, 10.607], [10.771, 0.791, 3.266], [9.041, 5.642, 1.874], [6.387, 7.551, 6.415], [7.855, 1.956, 7.234], [3.488, 7.094, 4.863], [0.552, 9.66, 6.563], [2.855, 10.897, 8.207], [3.191, 6.834, 1.857], [7.898, 4.773, 6.88], [9.182, 2.53, 1.22], [4.925, 10.027, 3.125], [5.626, 0.4, 8.523], [10.168, 1.413, 5.977], [7.633, 0.177, 3.443], [5.768, 10.862, 0.766], [0.665, 0.156, 0.661], [5.682, 3.006, 10.074], [8.141, 1.17, 9.81], [10.599, 9.108, 4.002], [5.451, 4.968, 5.534], [2.753, 5.209, 7.487], [10.056, 3.849, 4.446], [9.094, 7.087, 8.053], [0.683, 8.401, 9.78], [7.242, 2.888, 4.86]], "Sn": [[3.819, 0.487, 4.381], [5.737, 3.878, 3.727], [0.551, 10.071, 2.409], [6.11, 1.849, 6.259], [7.275, 6.58, 1.523], [8.977, 3.138, 5.978], [3.825, 10.516, 1.354], [6.826, 10.481, 9.967], [1.71, 7.423, 0.607], [9.425, 5.172, 8.5], [7.248, 6.077, 5.39], [6.974, 9.77, 2.198]]}}, "run_times": ["r²SCAN response to a field in our DFT code, 4 runs (100 atoms): 27 to 32 s each on one H100."]}